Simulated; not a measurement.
{"formula": "K2NaCrCl6", "space_group": "Fm-3m", "property": "relaxed structure and formation energy", "method": {"name": "r²SCAN+U+rVV10 (U = 1 eV on Cr)", "program": "dft", "known_error": "On oxides and halides with a U in our tests, it missed measured formation enthalpies by 0.03 eV per atom and volumes by 2% on average. Its competing phases and elements may have used any of our builds. Put on one zero, their energies agreed within 0.13 meV per atom in nine of ten, but about one magnetic run in fifty ended in another state."}, "notes": ["A learned potential took the relaxation's first steps, and DFT finished it. No distortion of lower symmetry was looked for, except any that an order of spins or orbitals brings, so the crystal may be unstable against one.", "The hull is built from a list of measured and predicted phases of these elements, in the same method. Most of those were relaxed by a learned potential and then loosely by DFT, which in a few left the potential's cell as it was.", "The energies of the metals with a U, and of O₂, F₂ and Cl₂, each have a shift that is fitted to measured formation enthalpies.", "The formation energy is relative to bcc K, bcc Na, Cr's fitted energy and Cl₂'s fitted energy.", "Our list of phases has no other structure of this formula, so none was compared.", "The relaxed crystal is itself among the listed phases, one from the Materials Project.", "Its gap is called direct or indirect in the zone of the magnetic cell, which is twice as large as the crystal's primitive cell and folds its bands.", "In our tests on five chlorides and bromides, the gap in r²SCAN with a U was up to 1.5 eV too narrow.", "r²SCAN+U+rVV10 can choose the wrong magnetic order, or give one to a crystal that really has none."], "values": {"formation_energy_eV_per_atom": -1.899, "energy_above_hull_meV_per_atom": 16, "band_gap_eV": 2.84, "gap_is_direct": false, "least_direct_gap_eV": 2.87, "density_g_per_cm3": 2.45, "volume_Å3_per_atom": 24.78, "magnetic_order": "antiferromagnetic", "kind_of_order_is_decided_in_this_method": true, "net_moment_μB_per_formula_unit": 0.0, "dimensions_of_bonding": 3, "is_polar": false, "nearest_neighbours_Å": {"Cr–Cl": 2.34, "Na–Cl": 2.64, "K–Cl": 3.53}, "neighbours": {"K": "12 Cl at 3.53 Å [KCl₁₂ cuboctahedron]", "Na": "6 Cl at 2.64 Å [NaCl₆ octahedron]", "Cr": "6 Cl at 2.34 Å [CrCl₆ octahedron]", "Cl": "1 Cr at 2.34 Å, 1 Na at 2.64 Å and 4 K at 3.53 Å"}, "lowest_mixture_of_other_formulas": [{"formula": "K3Cr2Cl9", "space_group": "P6_3/mmc", "share_of_atoms": 0.467, "formation_energy_eV_per_atom": -1.809, "structure_is_by_analogy": true}, {"formula": "K3CrCl6", "space_group": "P2_1/c", "share_of_atoms": 0.333, "formation_energy_eV_per_atom": -1.957, "structure_is_by_analogy": true}, {"formula": "NaCl", "space_group": "Fm-3m", "share_of_atoms": 0.2, "formation_energy_eV_per_atom": -2.091, "structure_is_from": "the Materials Project"}], "energy_above_that_mixture_meV_per_atom": 16}, "structure": {"cell": {"a": 9.971}, "sites": [["K", "8c", 0.25, 0.25, 0.25], ["Na", "4a", 0, 0, 0], ["Cr", "4b", 0.5, 0.5, 0.5], ["Cl", "24e", 0.265, 0, 0]], "relaxed_in": "r²SCAN+U+rVV10 (U = 1 eV on Cr)", "before_relaxation": {"source": "a calculated one from the Materials Project", "space_group": "Fm-3m", "cell": {"a": 10.174}, "sites": [["K", "8c", 0.25, 0.25, 0.25], ["Na", "4a", 0, 0, 0], ["Cr", "4b", 0.5, 0.5, 0.5], ["Cl", "24e", 0.2684, 0, 0]]}}, "notes_on_the_results": {"notes": ["Through its 6 Cl, Na shares corners with 6 Cr. Through its 6 Cl, Cr shares corners with 6 Na. That count leaves out K.", "The spins lie 7.1 Å or more apart and hardly couple, so they would be paramagnetic at all but the lowest temperatures.", "Occupations of the d shells' natural orbitals, out of 1 for each spin, with U = 1 eV on Cr: Cr, majority 0.99 × 3, 0.36 × 2 and minority 0.26 × 2, 0.09 × 3."]}, "run_times": {"relaxation_and_ground_state": ["r²SCAN+U+rVV10 single point, 4 runs (spin-polarised): from 10 s (10 atoms, 4×4×4 k-mesh, light settings) to 23 s (20 atoms, 32 k-points, light settings) on 4 vCPUs (Intel Xeon), summing to 67 s.", "r²SCAN+U+rVV10 relaxation, 3 runs (spin-polarised): from 12 s (10 atoms, 6×6×6 k-mesh, 2 steps) to 14 s (20 atoms, 108 k-points, 2 steps) on 16 vCPUs (Intel Xeon), summing to 40 s.", "r²SCAN+U+rVV10 single point (10 atoms, 4×4×4 k-mesh, light settings): 18 s on 4 vCPUs (Intel Xeon).", "r²SCAN+U+rVV10 single point with band energies, 2 runs (20 atoms, 108 k-points, spin-polarised): 30 s (bands at 33 k-points) and 32 s (bands at 6 k-points) on 16 vCPUs (Intel Xeon).", "Together these used 33 vCPU-minutes."]}}